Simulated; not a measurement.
{"formula": "La2Y2Ge2N", "space_group": "I4/mmm", "property": "a calculation that gave no result", "of": {"calculation": "magnetocrystalline anisotropy", "settings": {"functional": "r2SCAN", "self-consistent": false}}, "method": {"name": "magnetocrystalline anisotropy, for the crystal as relaxed in r²SCAN", "program": "dft"}, "caution": "The crystal's structure or ground state is in some doubt; see the notes after the results.", "structure": {"cell": {"a": 4.635, "c": 16.23}, "sites": [["La", "4e", 0, 0, 0.1715], ["Y", "4c", 0, 0.5, 0], ["Ge", "4e", 0, 0, 0.3699], ["N", "2a", 0, 0, 0]], "relaxed_in": "r²SCAN", "starting_structure": "a calculated one from the Alexandria database"}, "ground_state": {"method": "r²SCAN", "program": "dft", "energy_above_hull_meV_per_atom": 4, "magnetic_order": "ferromagnetic", "kind_of_order_is_decided_in_this_method": false}, "notes_on_the_results": {"notes": ["The anisotropy is not settled, since the spins' response to spin–orbit coupling could not be solved.", "The remaining notes are on the crystal's structure and ground state.", "The magnetic order is undecided, since a rougher run with opposed spins, which are slight within the atomic spheres, ended near or below parallel spins and wasn't followed up. DFT often gives a metal weak moments that the real one lacks, so this one's may not be real."]}, "run_times": {"this_calculation": ["r²SCAN single point with force-theorem magnetic anisotropy, stopped by an error (7 atoms, 243 k-points, spin-polarised): 22 s on 16 vCPUs (AMD EPYC)."]}}